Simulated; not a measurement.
{"step": "C2H4* → CH2CH* + H*", "face": "θ-CuAl₂(001)", "about": "Part of a network of reactions for the thermal atomic layer deposition of CuAl2 on itself. The slab was cut from the crystal at rev-vdW-DF2's lattice (a = 6.044, c = 4.870 Å), and is 7.1 Å thick, with its lowest 55% of atoms held and Al outermost. In rev-vdW-DF2 it had the lowest surface energy of 29 endings of 9 low-index faces that aren't polar, each in its smallest cell, at chemical potentials midway between those of the film's equilibria with its two neighbouring solids. In rev-vdW-DF2's tests of this slab with Cl, CO and an adatom, a finer k-mesh than the energies' moved an energy of adsorption by up to 0.07 eV (5.8%), a wider cell (where the site was the same) by 0.02 eV (1.8%), and more held layers by 0.10 eV (8.0%), where the percentages are of those energies' mean size. The film is taken to be this form of the crystal, though it may grow in another, or be amorphous.", "method": "Plane-wave PAW DFT in our DFT code. rev-vdW-DF2 made the structures and vibrations, from starts that learned potentials proposed, and r²SCAN+rVV10, optB88-vdW and RPBE are single points on those structures. optB88-vdW is close kin to rev-vdW-DF2, so their agreement shows little, and RPBE has no dispersion, so it binds large fragments too weakly. A star marks what is adsorbed. Each fragment is alone in its cell on a clean face, where a film that grows is crowded and rough. Energies are electronic, with no zero-point energy unless they say so. The slab is Al64Cu24, with its lowest 48 atoms held, in a cell of 1.46 nm² by 22.5 Å, with a dipole correction. Its k-mesh is 3×3 for structures and 3×3 for energies, which are extrapolated from a Gaussian smearing of 0.2 eV. Each energy had a search for lower electronic states. rev-vdW-DF2's also tested for a magnet, and the other methods have spin only where it found one. Wavenumbers are with the slab held still, so by the reduced mass the stretch of a bond to one of its atoms is too low, by up to about half where that atom is much the lighter. Reactants and products are each at their lowest found, and apart, from runs that aren't among those timed here. Free molecules and solids were relaxed in rev-vdW-DF2 too, in cells and meshes of their own, and each method has one cutoff for them and the slab. Atoms count as bonded within 1.22 times the sum of their covalent radii plus 0.1 Å, and hollows of different stacking aren't told apart.", "search": "The learned potential PET-MAD began 18 scans and 40 guesses with the bonds half made, and refined the lowest, which it also tried at 24 other places. Another learned potential climbed from 32 copies of the lowest tops. DFT tried 3 of the lowest paths, and a lower one may exist. Moves between sites and conformers are taken to be faster than the step. One calculator jumped between all these structures, which is the likely cause of any warning on its trajectory's energy.", "known_errors": ["Against 15 barriers of small molecules on Ru, Rh, Ir and NiAl, derived from measurements (three are those of functionals that match molecular beams, one of them RPBE), the mean absolute error was 0.41 eV (46% of the mean size) in rev-vdW-DF2, 0.50 (55%) in r²SCAN+rVV10, 0.35 (39%) in optB88-vdW and 0.16 (18%) in RPBE. On average rev-vdW-DF2 put the 7 from the gas 0.56 eV (77%) too low, the 5 splittings on the surface 0.29 eV (31%) too low and the 3 recombinations 0.28 eV (22%) too high. In rev-vdW-DF2, 29 differences between them of over 0.2 eV (0.87 on average) were 58% off, and 86% had the right sign. So rev-vdW-DF2 missed our pass mark (0.2 eV and 25%, with differences under 50% off and 85% right in sign). RPBE met it. Trends between faces are barely tested. No measured case had a halogen, a precursor or a large ligand, or was on Mo or a silicide.", "A random 162 steps were searched again on PET-MAD alone, about three times as hard and from another seed. In rev-vdW-DF2 its top was over 0.1 eV lower (about 14% of a typical barrier) in 24, and that much higher in 11. Only 10 of the lower ones were converged saddles that lead to the products, and those were at most 0.5 eV lower.", "As a test of the program alone, VASP made r²SCAN+rVV10 single points on the same structures for 1099 steps of smaller fragments without spin. Its barriers differed from our DFT code's by a mean 0.004 eV (0.6% of their mean size), and by at most 0.03."], "outcome": "The top is a saddle that was converged on DFT's forces, with a negative curvature along its mode. DFT relaxations from its two sides gave the structures before and after it. Those could stop at 0.05 eV/Å, so either may be a shelf and no true minimum.", "top_above_the_reactants_eV": {"rev-vdW-DF2": 1.39, "r²SCAN+rVV10": 1.56, "optB88-vdW": 1.41, "RPBE": 1.5, "range": "0.17 eV, 12% of their mean size (0.17 eV without RPBE)"}, "top_above_the_free_molecule_eV": {"rev-vdW-DF2": 0.2, "r²SCAN+rVV10": 0.13, "optB88-vdW": 0.17, "RPBE": 0.82, "range": "0.69 eV, 209% of their mean size (0.07 eV without RPBE)", "signs": "agree"}, "reaction_energy_eV": {"rev-vdW-DF2": 0.08, "r²SCAN+rVV10": 0.23, "optB88-vdW": 0.02, "RPBE": 0.15, "range": "0.21 eV, 175% of their mean size (0.21 eV without RPBE)", "signs": "too near zero to tell"}, "rates": {"about": "By transition-state theory, at kT/h over the highest in free energy of the top and the two sides, with no tunnelling, diffusion or count of equivalent paths. Where two fragments meet, a constant is per site, and is to be multiplied by both coverages. The adsorbate's atoms vibrate harmonically on a rigid slab, with imaginary modes and those under 50 cm⁻¹ raised to that, which understates the entropy of what is loosely bound.", "°C": [200, 300, 400], "forward": {"rev-vdW-DF2_zero_point_change_to_the_top_eV": -0.18, "rev-vdW-DF2_prefactor_over_the_top_at_300_°C_per_s": "5.4e+12", "log10_rate_constant_per_s": {"rev-vdW-DF2": [-0.2, 2.1, 3.7], "r²SCAN+rVV10": [-2.1, 0.5, 2.4], "optB88-vdW": [-0.5, 1.9, 3.6], "RPBE": [-1.5, 1.0, 2.8], "range": [1.9, 1.6, 1.3], "range_without_RPBE": [1.9, 1.6, 1.3]}}, "backward": {"rev-vdW-DF2_zero_point_change_to_the_top_eV": -0.03, "rev-vdW-DF2_prefactor_over_the_top_at_300_°C_per_s": "1.1e+13", "log10_rate_constant_per_s": {"rev-vdW-DF2": [-0.6, 1.8, 3.5], "r²SCAN+rVV10": [-0.9, 1.6, 3.3], "optB88-vdW": [-1.5, 1.1, 2.9], "RPBE": [-1.1, 1.4, 3.1], "range": [0.9, 0.7, 0.6], "range_without_RPBE": [0.9, 0.7, 0.6]}}, "from_the_gas": {"about": "Of an ideal gas that is trapped at every collision, and then either leaves or takes this step, on 15 sites a nm².", "collisions_per_site_and_s_at_10_Pa": [15000.0, 14000.0, 13000.0], "log10_chance_per_collision": {"rev-vdW-DF2": [-4.8, -4.6, -4.4], "r²SCAN+rVV10": [-4.0, -3.9, -3.8], "optB88-vdW": [-4.5, -4.3, -4.2], "RPBE": [-11.3, -10.0, -9.0], "range": [7.3, 6.1, 5.2], "range_without_RPBE": [0.8, 0.7, 0.6]}}}, "in_rev-vdW-DF2": {"apart": {"C2H4*": "C to 1 Al (×2)", "CH2CH*": "C to 2 Al; C to 1 Al", "H*": "H to 1 Al"}, "along_the_path": {"before": {"eV_against_the_top_on_the_structures_mesh": -1.09, "parting_C1–H3_Å": 1.12, "bonded": "C to 2 Al; C to 1 Al"}, "top": {"eV_against_the_top_on_the_structures_mesh": 0.0, "parting_C1–H3_Å": 1.79, "bonded": "C to 2 Al; H to 1 Al; C to 1 Al"}, "after": {"eV_against_the_top_on_the_structures_mesh": -0.96, "parting_C1–H3_Å": 3.06, "bonded": "C to 2 Al; H to 2 Al; C to 1 Al"}}, "at_the_top": {"bonds_to_the_slab_Å": {"C1–Al(s)": [2.03, 2.16], "H3–Al(s)": [1.67], "C4–Al(s)": [2.02]}, "own_bonds_Å": {"C1–H2": 1.1, "C1–C4": 1.52, "C4–H5": 1.1, "C4–H6": 1.1}, "bader_charge_e": -2.05, "bader_charges_e": {"C1": -1.02, "H2": 0.03, "H3": -0.44, "C4": -0.61, "H5": -0.0, "H6": -0.0}, "work_function_eV": {"clean": 4.06, "with_it": 4.1}, "largest_move_of_a_slab_atom_Å": 0.38, "wavenumbers_cm-1": "1002i 154 235 279 418 495 541 572 881 932 967 1044 1125 1362 1555 2895 2931 2938", "structure_Å": "C1 0.00 0.00 1.55; H2 0.61 0.50 2.32; H3 -1.06 1.43 1.76; C4 -1.01 -1.04 2.02; H5 -0.49 -1.88 2.52; H6 -1.74 -0.62 2.74; Al(s) 1.13 -0.71 0.02; Al(s) -0.91 1.31 0.10; Al(s) -1.88 -1.77 0.36"}}, "notes": ["No barrier was sought between the gas and its adsorbed state."], "run_times": ["a search for a fragment's poses with the learned potential PET-MAD (94 atoms): 179 s on 16 vCPUs (AMD EPYC).", "a search for a step's saddles with the learned potential PET-MAD (94 atoms): 668 s on 16 vCPUs (AMD EPYC).", "rev-vdW-DF2 search for a saddle and its ends in our DFT code, with the learned potential PET-MAD choosing the steps, 2 runs (94 atoms): 910 to 966 s each on 16 vCPUs (AMD EPYC).", "rev-vdW-DF2 relaxation of a slab in our DFT code (88 atoms): 45 s on 16 vCPUs (AMD EPYC).", "rev-vdW-DF2 single point on a slab in our DFT code, with a search for lower electronic states, 3 runs (88 to 94 atoms): 23 to 228 s each on 16 vCPUs (AMD EPYC).", "r²SCAN+rVV10 single point on a slab in our DFT code, with a search for lower electronic states, 2 runs (88 to 94 atoms): 96 to 151 s each on 16 vCPUs (AMD EPYC).", "optB88-vdW single point on a slab in our DFT code, with a search for lower electronic states, 2 runs (88 to 94 atoms): 29 to 68 s each on 16 vCPUs (AMD EPYC).", "RPBE single point on a slab in our DFT code, with a search for lower electronic states, 2 runs (88 to 94 atoms): 28 to 50 s each on 16 vCPUs (AMD EPYC).", "searches for saddles and their ends with a learned potential, and not DFT (94 atoms): 25 s on one shared H100.", "rev-vdW-DF2 force constants of an adsorbate by finite differences in our DFT code (94 atoms): 1,017 s on 16 vCPUs (AMD EPYC)."]}